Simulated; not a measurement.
{"formula": "Sc2AlCrO6", "space_group": "R3", "property": "orbital make-up of the electronic states", "method": {"name": "r²SCAN+U (U = 1 eV on Cr), with Löwdin's projections of the states", "program": "our DFT code", "known_error": "In our tests on eleven compounds of Cr to Ni, VASP's U, which acts on other orbitals than our DFT code's, gave the d states 1 to 9 points more of the valence edge, in one made the lowest empty state another band's, and moved the d states' centre up by up to 0.4 eV and the anion's p down by up to 0.6 in the five where those were compared, while another choice of orbitals often changes a share by 10 to 60% of itself."}, "notes": ["Our DFT code projects the states on free atoms' orbitals, made orthogonal by Löwdin's method, and our own script averages over energy, so counts and shares are approximate.", "A shell's centre is the mean energy of the middle 80% of its filled states, over all its element's atoms, and its marks are the means around their 10% and 90% points. Its count includes its share of the bonds, so a formally empty shell has one too.", "What a shell has below the lowest energy that is counted, as in the 2s bands of N, O and F, is left out, so its count can be short.", "Energies are from the valence-band top, and states are counted down to −12 eV. A shell may have gaps between its marks, so its centre is a mean and needn't be a level. Weight in a distant band can pull a mark far out, and the centre too.", "The U lowers the filled states of the shell that it acts on and raises the empty ones, so these figures depend on its size.", "The shares of the highest filled and the lowest empty state are means over any states that are degenerate with them. Those within 0.3 eV can differ, since a flatter band nearby can outweigh that state.", "The rest of the states lies in shells that aren't named, such as most elements' outer s, or in no orbital, as between the atoms. Most metals' empty p shells aren't projected on, so their neighbours' counts and shares take in part of that weight.", "The d shell of Sc is wide enough to take in part of the neighbours' states, so its weight in the filled states can be too high.", "The remaining notes are on the crystal's structure and ground state.", "In our tests on oxides, the gap in r²SCAN with a U missed measured ones by 0.5 eV on average, and was about as often too wide as too narrow.", "r²SCAN+U can choose the wrong magnetic order, or give one to a crystal that really has none."], "values": {"filled_shells": {"Sc 3d": {"electrons_per_atom": 1.2, "centre_eV": -3.47, "lower_mark_eV": -5.4, "upper_mark_eV": -1.7}, "Al 3p": {"electrons_per_atom": 0.6, "centre_eV": -4.56, "lower_mark_eV": -5.4, "upper_mark_eV": -2.5}, "Cr 3d": {"electrons_per_atom": 4.1, "centre_eV": -2.05, "lower_mark_eV": -4.9, "upper_mark_eV": -0.1}, "O 2p": {"electrons_per_atom": 5.0, "centre_eV": -3.08, "lower_mark_eV": -5.3, "upper_mark_eV": -1.3}}, "shares_within_0.3_eV_of_the_valence_band_top_percent": {"Cr 3d": 58, "O 2p": 36, "Sc 3d": 3, "the rest": 3}, "shares_within_0.3_eV_of_the_conduction_band_bottom_percent": {"Cr 3d": 56, "Sc 3d": 23, "O 2p": 14, "Al 3p": 1, "the rest": 7}, "shares_of_the_highest_filled_state_percent": {"Cr 3d": 53, "O 2p": 41, "Sc 3d": 3, "the rest": 2}, "shares_of_the_lowest_empty_state_percent": {"Cr 3d": 61, "Sc 3d": 16, "O 2p": 13, "the rest": 10}}, "structure": {"cell": {"a": 5.119, "c": 13.447}, "sites": [["Sc", "3a", 0, 0, 0], ["Sc", "3a", 0, 0, 0.4986], ["Al", "3a", 0, 0, 0.2126], ["Cr", "3a", 0, 0, 0.7104], ["O", "9b", 0.0508, 0.3423, 0.281], ["O", "9b", 0.0583, 0.6999, 0.7842]], "relaxed_in": "r²SCAN+U (U = 1 eV on Cr)", "starting_structure": "a calculated one from the Alexandria database"}, "ground_state": {"method": "r²SCAN+U", "program": "our DFT code", "energy_above_hull_meV_per_atom": 52, "magnetic_order": "antiferromagnetic"}, "run_times": {"this_property": ["Our DFT code, r²SCAN+U single point with density of states (20 atoms, 6×6×6 k-mesh, 13×13×13 k-mesh for the density of states, spin-polarised): 2.8 min on 16 vCPUs (AMD EPYC)."]}}